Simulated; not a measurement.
{"formula": "LaRu2SnP", "space_group": "P4/nmm", "property": "band gap", "method": {"name": "HSE06, without phonons or spin–orbit coupling", "program": "dft", "known_error": "In our tests HSE06 closed several narrow gaps, of up to 0.3 eV, and an optical one of 0.75 eV. A zero can also be false where the real crystal has a lower symmetry."}, "values": {"band_gap_eV": 0.0, "band_gap_with_spin_orbit_eV": null}, "structure": {"origin_choice": 2, "cell": {"a": 4.253, "c": 10.386}, "sites": [["La", "2c", 0.25, 0.25, 0.2356], ["Ru", "2a", 0.75, 0.25, 0], ["Ru", "2c", 0.25, 0.25, 0.664], ["Sn", "2b", 0.75, 0.25, 0.5], ["P", "2c", 0.25, 0.25, 0.8889]], "relaxed_in": "r²SCAN", "starting_structure": "a calculated one from the Open Quantum Materials Database"}, "ground_state": {"method": "r²SCAN", "program": "dft", "energy_above_hull_meV_per_atom": 56, "band_gap_eV": 0.0, "band_gap_with_spin_orbit_eV": 0.0, "magnetic_order": "none"}, "notes_on_the_results": {"notes": ["HSE06 with spin–orbit coupling wasn't run, since so plain a metal would have no gap with it either."]}, "run_times": {"this_property": ["HSE06 single point with band energies (10 atoms, 147 k-points, bands at 9 k-points): 35 s on 16 vCPUs (AMD EPYC)."]}}